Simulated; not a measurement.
{"material": "amorphous SiO₂/largely crystalline HfO₂ with an oxide layer of 75% Be and 25% Y", "family": "dipole layers between amorphous silica and largely crystalline hafnia", "design": {"dopant": "Be", "codopant": "Y", "share": 25}, "added_cations_1e14_per_cm2": {"Be": 5.44, "Y": 1.81}, "method": "Learned potentials made this structure. NEP89 quenched the two films, and PET-MAD relaxed them, and then, with every mass set to 25 u, melted the middle of the stack at 5000 K, held it at 3200 K for 4.5 ps, cooled it to 1400 K in 9 ps and then to 100 K, and relaxed it. r²SCAN at 500 eV (PAW, Γ point, dipole correction) then relaxed it for up to 12 steps, towards 0.12 eV/Å. Atoms tagged 0 stayed where the potentials put them, and those tagged 2 moved as one body. The undoped stacks' and crystalline oxides' values were calculated beforehand in the DFT code, with the same PAW files. A threshold shift is the vacuum step of a blank, which is the same stack with a layer of HfO₂, less this stack's.", "check_against_measurements": "This method missed its check: for six elements, differences between mean shifts were 0.32 V off, where 0.25 was allowed and predicting no change gives 0.44. That supports a large change's direction, and not its size. The other quantities are unchecked. No measured shift was compared for Be. Measured with Y alone, in other stacks: −0.14 V for 0.1 nm of its oxide, and −0.22 V for 0.7 nm (Zheng et al., IEEE Transactions on Electron Devices, 2022).", "limits": "There is no silicon channel, gate metal or fixed charge, and the layer was put at the interface by hand. The potentials have no explicit long-range electrostatics. PET-MAD's energies favour large dipoles more than r²SCAN's do, so it probably exaggerates differences between layers. The slab's free faces can set its gap. The melt's height is fixed by an assumed volume for each oxide, which the added thickness mostly repeats.", "note": "This is one small glass. Its step scatters from glass to glass by 0.6 to 1.2 V, depending on the layer, so only the mean of many is a prediction. A state's shares are as the DFT code divides it among the atoms, and another division would give other shares.", "zero_of_the_shifts": "The blank only adds HfO₂ to HfO₂, which should shift nothing, yet its vacuum step lies 0.26 ± 0.05 V from that of the stack with no layer, for an unknown cause. So the zero of these shifts is unsure by about that much, and those from the blank were mostly more negative than the measured ones. This layer's mean shift is negative from the blank and positive from the stack with no layer, so the calculation doesn't show which way it moves a threshold.", "threshold_shift_of_all_cells_V": {"mean": -0.084, "standard_error": 0.073, "cells": 128, "mean_from_the_stack_with_no_layer": 0.18}, "r2SCAN": {"vacuum_step_hafnia_less_silica_eV": -2.255, "slab_gap_eV": 3.147, "highest_filled_state_shares": {"Si": 0.0, "O": 0.9, "Hf": 0.0, "Y": 0.0, "Be": 0.09}, "lowest_empty_state_shares": {"Si": 0.0, "O": 0.41, "Hf": 0.59, "Y": 0.0, "Be": 0.0}, "threshold_shift_V": 0.414, "largest_force_left_eV_per_angstrom": 0.041, "dopants": {"Be": {"effective_coordination_number": 2.92, "oxygen_bond_angstrom": 1.546, "share_of_its_oxygens_on_Si": 0.54, "share_of_its_oxygens_on_Hf": 0.23}, "Y": {"effective_coordination_number": 5.64, "oxygen_bond_angstrom": 2.276, "share_of_its_oxygens_on_Si": 0.45, "share_of_its_oxygens_on_Hf": 0.45}}, "Si_O_Si_bridges": 43, "oxygens_on_one_Si": 10, "O_O_bonds": 0}, "structure_from_the_learned_potentials": {"cell_angstrom": [10.5, 10.5, 28.0], "elements": "Si O O O O Si Si O O O Si O Si O O Si Si O Si Si O O O O O O O Si O O Si O O O O O O O Si O Si Si O O Si O Si O O O O Si O O O O Si O O O Si O O Si O O Si O O Si Si Si O O O O Hf O O Hf Hf O O O O O Hf O O O O O Hf O O O Hf O O O O O O Hf O O Hf Hf Hf O O O O O Hf O O Hf Hf Hf O O Hf O O Hf O O O O Hf Hf O O Hf O Hf O Hf Hf O Hf Hf O Y O O O Be O Y Be O Be O Be O O O Be Be", "tags": "11111010010010001101010101001101001111001001101010010010000111100101101111211121121112111212112221221111212212122111111222222121212211222212222211111111111111111", "positions_angstrom": [[0.674, 3.817, 10.896], [9.139, 0.392, 9.929], [1.445, 4.961, 10.022], [10.365, 8.957, 11.088], [2.164, 8.204, 16.946], [1.683, 9.349, 5.885], [9.15, 6.909, 9.588], [3.358, 4.165, 8.48], [4.925, 0.256, 5.642], [8.267, 8.242, 9.952], [9.61, 0.079, 6.069], [5.833, 0.377, 8.109], [4.622, 4.465, 13.397], [0.012, 7.313, 8.761], [5.95, 8.423, 5.313], [5.747, 9.278, 8.379], [8.721, 1.956, 9.935], [3.827, 6.37, 9.773], [7.364, 8.308, 6.157], [7.506, 5.064, 14.072], [2.105, 6.207, 7.728], [3.589, 5.397, 14.19], [8.967, 1.576, 5.891], [4.057, 3.936, 11.909], [4.511, 8.769, 7.434], [5.19, 8.746, 9.832], [7.072, 8.589, 7.74], [4.584, 9.181, 5.84], [1.714, 2.67, 11.325], [4.858, 3.072, 14.244], [1.116, 0.447, 8.19], [10.378, 7.728, 15.642], [8.209, 4.13, 6.581], [3.106, 8.949, 5.162], [0.294, 2.343, 13.973], [7.908, 9.919, 11.948], [6.143, 5.07, 13.183], [9.894, 3.08, 10.235], [8.014, 2.541, 6.813], [8.266, 6.064, 8.482], [8.884, 9.509, 10.733], [0.682, 6.831, 7.356], [0.907, 7.991, 6.278], [3.584, 1.482, 12.573], [7.587, 0.93, 12.522], [1.533, 2.036, 8.175], [3.33, 2.577, 11.377], [8.243, 2.182, 8.385], [2.408, 8.424, 9.983], [2.145, 10.183, 7.197], [6.48, 2.259, 6.405], [1.367, 9.42, 10.727], [10.131, 0.107, 7.626], [10.202, 5.732, 6.7], [0.345, 4.696, 15.119], [7.892, 6.78, 5.988], [8.597, 5.654, 6.932], [3.987, 2.076, 7.215], [8.492, 9.428, 5.749], [2.063, 3.059, 17.128], [3.9, 7.873, 10.402], [3.845, 7.852, 12.017], [9.616, 6.189, 10.935], [5.31, 1.259, 6.846], [0.48, 10.253, 5.191], [3.69, 2.076, 9.871], [3.064, 2.584, 8.413], [1.293, 0.167, 9.741], [4.078, 0.616, 14.893], [2.675, 5.5, 9.048], [4.767, 1.529, 13.786], [10.307, 3.872, 13.798], [3.699, 0.216, 19.115], [8.013, 6.624, 14.275], [1.972, 9.32, 21.025], [8.988, 5.208, 17.319], [7.075, 9.43, 17.28], [8.517, 1.15, 13.78], [8.971, 9.32, 21.023], [3.743, 9.474, 17.488], [1.938, 6.945, 18.662], [3.723, 8.994, 22.837], [2.886, 8.513, 14.193], [9.003, 10.324, 17.296], [10.392, 2.628, 18.206], [1.968, 1.348, 20.823], [0.394, 4.329, 17.2], [0.353, 5.41, 19.111], [3.655, 5.494, 19.189], [5.472, 4.069, 21.023], [8.744, 4.18, 13.498], [8.972, 4.072, 21.026], [5.446, 6.9, 18.705], [7.209, 4.367, 15.483], [3.721, 1.301, 22.777], [0.22, 6.553, 22.788], [3.723, 10.433, 21.307], [7.462, 2.586, 18.443], [7.222, 6.552, 22.783], [1.973, 4.072, 21.022], [0.31, 0.265, 19.205], [7.174, 0.148, 19.177], [5.627, 8.2, 14.105], [5.496, 1.595, 18.682], [0.224, 3.742, 22.836], [7.436, 7.893, 18.559], [5.471, 7.848, 22.413], [0.221, 10.435, 21.308], [6.993, 4.289, 17.383], [7.22, 3.742, 22.838], [2.055, 5.598, 17.102], [0.221, 8.996, 22.836], [8.969, 1.348, 20.826], [5.338, 3.03, 17.23], [3.712, 4.163, 17.636], [7.155, 5.448, 19.184], [2.018, 0.202, 17.1], [9.003, 1.237, 18.744], [9.02, 6.624, 18.762], [8.971, 7.848, 22.414], [8.973, 6.6, 20.829], [3.723, 6.552, 22.785], [5.471, 2.597, 22.413], [5.469, 1.347, 20.827], [0.221, 1.302, 22.78], [1.918, 1.556, 18.611], [7.22, 8.993, 22.838], [0.054, 7.926, 18.451], [5.469, 6.595, 20.83], [7.825, 8.549, 15.649], [8.972, 2.597, 22.412], [1.971, 7.849, 22.417], [3.672, 2.708, 19.046], [5.336, 5.533, 17.273], [0.222, 5.187, 21.314], [5.473, 9.319, 21.021], [3.722, 5.186, 21.312], [7.222, 1.301, 22.784], [0.326, 9.371, 16.77], [7.222, 5.184, 21.311], [1.97, 6.6, 20.832], [1.972, 2.597, 22.409], [7.223, 10.435, 21.31], [3.721, 3.743, 22.837], [1.892, 6.636, 14.918], [5.488, 0.243, 17.214], [1.96, 9.702, 12.183], [6.062, 0.989, 13.027], [2.304, 8.18, 12.718], [3.664, 8.041, 18.99], [2.147, 0.254, 14.061], [0.221, 6.23, 11.987], [0.202, 10.483, 15.07], [6.922, 7.842, 14.551], [0.424, 4.561, 12.38], [8.946, 7.558, 15.189], [5.361, 8.256, 17.174], [1.202, 7.049, 12.801], [7.727, 1.995, 11.239], [9.881, 1.117, 14.35], [4.331, 8.18, 13.502]]}, "structure_after_r2SCAN": {"cell_angstrom": [10.5, 10.5, 28.0], "elements": "Si O O O O Si Si O O O Si O Si O O Si Si O Si Si O O O O O O O Si O O Si O O O O O O O Si O Si Si O O Si O Si O O O O Si O O O O Si O O O Si O O Si O O Si O O Si Si Si O O O O Hf O O Hf Hf O O O O O Hf O O O O O Hf O O O Hf O O O O O O Hf O O Hf Hf Hf O O O O O Hf O O Hf Hf Hf O O Hf O O Hf O O O O Hf Hf O O Hf O Hf O Hf Hf O Hf Hf O Y O O O Be O Y Be O Be O Be O O O Be Be", "tags": "11111010010010001101010101001101001111001001101010010010000111100101101111211121121112111212112221221111212212122111111222222121212211222212222211111111111111111", "positions_angstrom": [[0.696, 3.778, 10.831], [9.132, 0.374, 9.922], [1.43, 4.966, 9.995], [10.368, 8.946, 11.09], [2.198, 8.101, 16.788], [1.683, 9.349, 5.885], [9.149, 6.899, 9.584], [3.358, 4.165, 8.48], [4.925, 0.256, 5.642], [8.267, 8.228, 9.958], [9.61, 0.079, 6.069], [5.833, 0.377, 8.109], [4.661, 4.413, 13.294], [0.012, 7.313, 8.761], [5.95, 8.423, 5.313], [5.747, 9.278, 8.379], [8.713, 1.937, 9.924], [3.838, 6.358, 9.765], [7.364, 8.308, 6.157], [7.568, 4.93, 13.899], [2.105, 6.207, 7.728], [3.663, 5.38, 14.083], [8.967, 1.576, 5.891], [4.069, 3.889, 11.829], [4.511, 8.769, 7.434], [5.198, 8.748, 9.83], [7.072, 8.589, 7.74], [4.584, 9.181, 5.84], [1.739, 2.63, 11.228], [4.839, 3.039, 14.182], [1.116, 0.447, 8.19], [10.427, 7.592, 15.508], [8.209, 4.13, 6.581], [3.106, 8.949, 5.162], [0.341, 2.227, 13.832], [7.93, 9.9, 11.958], [6.194, 4.956, 13.037], [9.895, 3.048, 10.225], [8.014, 2.541, 6.813], [8.266, 6.064, 8.482], [8.889, 9.494, 10.728], [0.682, 6.831, 7.356], [0.907, 7.991, 6.278], [3.585, 1.443, 12.529], [7.588, 0.91, 12.506], [1.533, 2.036, 8.175], [3.348, 2.524, 11.322], [8.243, 2.182, 8.385], [2.416, 8.412, 9.954], [2.145, 10.183, 7.197], [6.48, 2.259, 6.405], [1.366, 9.396, 10.704], [10.131, 0.107, 7.626], [10.202, 5.732, 6.7], [0.365, 4.581, 14.987], [7.892, 6.78, 5.988], [8.597, 5.654, 6.932], [3.987, 2.076, 7.215], [8.492, 9.428, 5.749], [2.117, 2.956, 16.931], [3.91, 7.868, 10.369], [3.864, 7.838, 11.978], [9.613, 6.169, 10.929], [5.31, 1.259, 6.846], [0.48, 10.253, 5.191], [3.733, 2.028, 9.831], [3.064, 2.584, 8.413], [1.289, 0.156, 9.74], [4.087, 0.578, 14.85], [2.675, 5.5, 9.048], [4.766, 1.491, 13.738], [10.35, 3.76, 13.667], [3.744, 0.112, 18.889], [8.073, 6.488, 14.117], [2.03, 9.233, 20.816], [9.036, 5.112, 17.132], [7.129, 9.321, 17.079], [8.492, 1.155, 13.784], [9.029, 9.233, 20.814], [3.801, 9.373, 17.254], [1.999, 6.851, 18.474], [3.78, 8.906, 22.629], [2.937, 8.467, 14.152], [9.046, 10.203, 17.121], [10.447, 2.508, 17.994], [2.026, 1.26, 20.614], [0.441, 4.227, 17.037], [0.396, 5.308, 18.923], [3.721, 5.392, 18.984], [5.529, 3.981, 20.814], [8.796, 4.046, 13.314], [9.03, 3.985, 20.818], [5.497, 6.797, 18.494], [7.284, 4.207, 15.3], [3.779, 1.214, 22.569], [0.278, 6.466, 22.579], [3.781, 10.346, 21.098], [7.53, 2.479, 18.246], [7.28, 6.465, 22.574], [2.031, 3.984, 20.813], [0.375, 0.158, 18.995], [7.228, 0.046, 18.98], [5.683, 8.086, 14.01], [5.561, 1.488, 18.472], [0.282, 3.655, 22.628], [7.484, 7.793, 18.364], [5.529, 7.76, 22.204], [0.278, 10.348, 21.099], [7.06, 4.181, 17.198], [7.278, 3.655, 22.63], [2.104, 5.493, 16.928], [0.279, 8.908, 22.628], [9.027, 1.261, 20.618], [5.409, 2.928, 17.052], [3.773, 4.051, 17.432], [7.212, 5.349, 18.988], [2.061, 0.107, 16.856], [9.057, 1.131, 18.542], [9.068, 6.532, 18.56], [9.029, 7.761, 22.205], [9.031, 6.512, 20.62], [3.781, 6.464, 22.576], [5.529, 2.509, 22.204], [5.527, 1.26, 20.618], [0.279, 1.214, 22.571], [1.976, 1.444, 18.384], [7.278, 8.906, 22.629], [0.102, 7.826, 18.294], [5.527, 6.508, 20.621], [7.904, 8.42, 15.476], [9.03, 2.509, 22.204], [2.029, 7.762, 22.208], [3.725, 2.603, 18.835], [5.407, 5.428, 17.069], [0.28, 5.1, 21.105], [5.53, 9.231, 20.812], [3.78, 5.098, 21.103], [7.28, 1.213, 22.575], [0.356, 9.258, 16.606], [7.28, 5.096, 21.103], [2.028, 6.512, 20.624], [2.03, 2.509, 22.2], [7.281, 10.347, 21.101], [3.779, 3.655, 22.628], [1.944, 6.561, 14.796], [5.562, 0.142, 17.013], [1.981, 9.671, 12.153], [6.058, 0.948, 12.992], [2.355, 8.161, 12.665], [3.727, 7.943, 18.782], [2.154, 0.225, 14.022], [0.274, 6.197, 11.909], [0.179, 10.365, 14.918], [6.993, 7.716, 14.387], [0.499, 4.514, 12.319], [9.01, 7.424, 15.016], [5.413, 8.152, 16.975], [1.269, 7.012, 12.703], [7.716, 1.97, 11.226], [9.895, 1.026, 14.229], [4.37, 8.112, 13.452]]}, "run_times": ["melt and quench of 2 cells with the learned potential PET-MAD, 64 runs (161 atoms): 2,073 to 7,025 s each on 4 vCPUs (AMD EPYC, Intel Xeon).", "r²SCAN relaxation, 128 runs (161 atoms): 112 to 794 s each on 16 vCPUs (AMD EPYC, Intel Xeon).", "HSE06 single point, 4 runs (161 atoms): 350 to 705 s each on 16 vCPUs (AMD EPYC, Intel Xeon)."]}